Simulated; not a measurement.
{"formula": "Cu3TaS4", "space_group": "P-43m", "property": "point defect", "of": {"defect": "interstitial Cu"}, "method": {"name": "r²SCAN supercell at one k-point, searched from several starting structures in PBEsol, corrected for its size, and set against HSE06's band edges", "program": "VASP 6.6.1, with our DFT code for the band edges and the permittivity, and pydefect 0.10.1 for the correction"}, "notes": ["Charges from +3 to −1 were calculated, in a supercell of 48 atoms whose images lie 9.5 Å apart. There, at one mean-value k-point, away from Γ, VASP relaxed nine defect structures with PBEsol, and then, with r²SCAN, the best at each charge that the defect held. A relaxation stops, often at its first step in the second functional, once it is predicted to gain under 4 meV more in the first or 8 meV in the second, and that gain is counted. One that runs out of steps may have up to 50 meV left. The size correction (after Kumagai and Oba) uses a static permittivity of 6.1.", "Where Cu has a partly filled d or f shell, its levels are less sure, since r²SCAN misplaces such a shell.", "The remaining notes are on the crystal's structure and ground state.", "r²SCAN puts Cu's and Ag's filled d levels too high, so such a compound's gap is typically 0.6 to 1.1 eV too narrow, and can close."], "caution": "Some of these results are doubtful; see the notes after them.", "structure": {"cell": {"a": 5.493}, "sites": [["Cu", "3c", 0, 0.5, 0.5], ["Ta", "1b", 0.5, 0.5, 0.5], ["S", "4e", 0.2576, 0.2576, 0.2576]], "relaxed_in": "r²SCAN", "starting_structure": "a calculated one from the Materials Project"}, "values": {"host_band_gap_eV": 2.92, "stable_charges": [1, 0], "further_charges_may_be_stable": true, "transition_levels": [{"charges": "+1/0", "above_valence_band_eV": 2.13, "below_conduction_band_eV": 0.79}], "formation_energy_with_fermi_level_at_valence_band_top_eV": {"+1": -0.39, "0": 1.74}, "formation_energy_with_fermi_level_in_mid_gap_eV": 1.07, "growth_for_these_energies": {"favours_the_defect": "most", "chemical_potentials_from_elements_at_0_K_eV": {"Cu": 0.0}, "in_equilibrium_with": ["elemental Cu"]}, "opposite_growth": {"chemical_potentials_from_elements_at_0_K_eV": {"Cu": -0.59}, "in_equilibrium_with": ["elemental S", "solid CuTaS₃ from the Materials Project"], "adds_to_formation_energy_eV": 0.59}, "unpaired_electrons": {"+1": 0, "0": 1}, "capture_of_a_carrier": {"charge_before": 0, "captures": "hole", "zero_phonon_line_eV": 2.13, "relaxation_energy_eV": 0.08, "mean_phonon_energy_meV": null, "huang_rhys_factor": null, "classical_barrier_to_nonradiative_capture_eV": null, "emission_peak_if_radiative_eV": 2.05, "emission_width_at_300_K_eV": 0.15}}, "ground_state": {"method": "r²SCAN", "program": "our DFT code", "energy_above_hull_meV_per_atom": 0, "magnetic_order": "none"}, "notes_on_the_results": {"notes": ["Aligned by the mean electrostatic potential, HSE06's valence-band top lies 0.64 eV below r²SCAN's, and its conduction-band bottom 0.18 eV above r²SCAN's, whose gap is 2.10 eV with the supercell's settings. These values leave out spin–orbit coupling, which narrows the ground state's gap by 0.05 eV. Unless it is said below, a deep level stays put while those edges move, so its depth changes by that edge's shift.", "At a charge of +1, it has 3 S at 2.37 Å and 3 Cu at 2.71 Å. At a charge of 0, with one unpaired electron and 64% of the atoms' spin on four Ta and four Cu, it has 3 S at 2.40 Å and 3 Cu at 2.67 Å. At a charge of −1, it has 3 S at 2.41 to 2.48 Å and 3 Cu at 2.62 Å.", "At a charge of 0 the defect can capture a hole from the valence-band top, which frees 2.13 eV. The atoms then move, by 1.6 amu^½ Å in mass-weighted distance, and give 0.08 eV to phonons, so the emission peaks at 2.05 eV. They relax too little within the cell for the phonons' energy to be told from noise, but by a classical estimate the band is 0.15 eV wide at half its height at 300 K. As it came, that energy is 30 meV, for a Huang–Rhys factor of 2.8, which is only for information. The two states' parabolas cross 12.6 eV up, which is the classical barrier to capture without light. Any error in HSE06's gap passes into these energies. This isn't the light of a transition within Cu's own d or f shells, which wasn't calculated. With so little relaxation the barrier can't be told from noise either. In our tests in GaN, this method's emission peaks were 0.15 to 0.9 eV too low.", "The energy at a charge of −1 turns on whether one of its orbitals shifts with a band edge from r²SCAN to HSE06, so neither that nor its levels are settled. Whether a charge more negative than 0 is stable isn't known, since that turns on an energy that this method can't give.", "These numbers aren't settled, and are only for information. With the Fermi level at the valence-band top, the formation energy came out at 4.38 eV at a charge of −1. Counted from the valence-band top, the runs put the level (0/−1) at 2.64 eV.", "With the Fermi level less than 0.39 eV above the valence-band top its energy is below zero, so it would form until it had pushed the Fermi level back.", "Each charge's spin was chosen at a k-point that splits degenerate levels, and in PBEsol unless another came close there, so a higher one may be the true one. Only its likeliest places were calculated, so a lower one may have been missed. Only the nearest neighbours are listed, so longer bonds may be left out. HSE06 often makes so wide a gap too narrow, by a few tenths of an eV or, in the widest, by over 2 eV, so levels may lie further from one edge or both than is given, and one just inside the true gap may be missed. The edges' error also passes into the formation energies of charged states, and of those with a shallow or localised carrier."], "on_the_method": {"known_error": "This sort of defect wasn't checked systematically, but donors' levels deeper than 0.1 eV were 0.4 eV from measured ones on average, and anion vacancies' 0.6 eV; formation energies were 0.5 eV off for Schottky and Frenkel pairs, nearly all in halides, and a like calculation of neutral oxygen vacancies was 0.8 eV off."}}, "run_times": {"this_property": ["Our DFT code, r²SCAN single point (8 atoms, 54 k-points): 5 s on 4 vCPUs (AMD EPYC 9R45).", "Our DFT code, HSE06 single point with band energies (8 atoms, 54 k-points, bands at 4 k-points): 18 s on 16 vCPUs (AMD EPYC).", "Our DFT code, r²SCAN single point with band energies (8 atoms, 108 k-points, bands at 4 k-points): 3 s on 4 vCPUs (AMD EPYC).", "Our DFT code, r²SCAN DFPT Γ-point phonons, permittivity and Born charges with their ground state (8 atoms, 5×5×5 k-mesh, further k-points of its own for the field's response): 19 s on 16 vCPUs (AMD EPYC).", "pydefect, finite-size charge corrections, 12 runs: 2 s each on 4 vCPUs, summing to 24 s.", "Its runs, timed or not, include those on the perfect crystal, and any on an element, but not those behind its hull of competing phases."]}}